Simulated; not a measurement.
{"material": "CaTiO₃/Sr₀.₅Pb₀.₅TiO₃ on Sr₀.₅Pb₀.₅TiO₃(001)", "family": "junctions of perovskite oxides", "design": {"substrate": "Sr0.5Pb0.5TiO3", "face": "001", "first": "CaTiO3", "second": "Sr0.5Pb0.5TiO3"}, "junction": "CaTiO₃/Sr₀.₅Pb₀.₅TiO₃ on Sr₀.₅Pb₀.₅TiO₃(001)", "structure": "perovskite", "substrate": "Sr₀.₅Pb₀.₅TiO₃", "face": "(001)", "method": {"program": "dft", "version": "0.2.0 for most permittivities and relaxations of superlattices", "settings": "PAW at 520 eV. Each layer is relaxed in r²SCAN as a strained bulk crystal. Its band edges are those of a dielectric-dependent hybrid, which is PBE0 with its share of exact exchange set once to the inverse of the layer's electronic permittivity in r²SCAN. r²SCAN adds the shifts from a finer k-mesh and from spin–orbit coupling. The potentials at the atoms of an r²SCAN superlattice line up the two layers, whose middles are held while the interfaces relax, and the barriers are the mean of its two interfaces'."}, "check_against_measurements": {"summary": "The barrier for holes was compared with five measured junctions (Schafranek et al., 2011; Treske et al., 2015; Baniecki et al., 2017; Kim et al., 2019; Hoffmann et al., 2026), which are too few for a verdict. Two of the five are photoemission values that their authors think 0.3 and 0.4 eV too small, and two more junctions were left out since laboratories disagree. Its mean error was 0.58 eV in a value, more than the measured values' mean size of 0.34 eV, and 0.43 eV in a change between two junctions, which beats predicting no change (0.73 eV) only through one of the five. Two barriers calculated as 1.1 eV were measured as 0.16 and 0.30 eV, and one calculated as −0.54 eV as 0.15 eV. HSE06, which hadn't been chosen beforehand, did better on the same five, with 0.37 eV in a value and 0.16 eV in a change. The barrier for electrons did worse than predicting no change, with a mean error of 1.2 eV on six junctions, whose values were derived from valence offsets and gaps, or from tunnelling fits that their authors call underestimates (Kim et al., 2017 and 2019; Cho et al., 2021). Alloys and the gaps are unchecked.", "properties": {"barrier for holes": {"bar": "missed, with too few cases, an error in a change of 0.43 eV, against a bar of 0.35 and 0.73 for predicting no change, and an error in a value of 0.58 eV, against a bar of 0.17", "least_change_taken_as_resolved": "0.75 eV"}}, "failed": {"barrier for electrons": "an error in a change of 0.83 eV, against a bar of 0.13 and 0.27 for predicting no change"}}, "warnings": "An alloy is one small ordered cell, the interfaces are undoped, and the atoms don't vibrate. Whether a layer could be grown, or would relax its strain, separate or take another structure, is untested. Each bulk layer keeps a centre of inversion, so a ferroelectric is calculated unpolarised. The superlattice's free planes can polarise. In five junctions with a titanate, barring their moves in the plane changed the r²SCAN line-up by up to 0.05 eV. Relaxed in the DFT code's r²SCAN, eleven alloys' lattice constants lay from 0.1% below to 0.8% above the interpolated ones, so an alloy's strains can be out by that much. Two B cations in equal amounts are in rock-salt order, whose gap may be far from a random alloy's. The layers share an AO plane at one interface and a BO₂ plane at the other, and the barriers are the mean of the two. Those planes leave no charge even where the cations' valences differ, so any electron gas is left out.", "definitions": "The barrier for electrons is the second layer's conduction edge less the first's, and that for holes is the first's valence edge less the second's. Of the four methods, the last is the result, and the only one that the check against measurements speaks of. The substrate only sets the lattice in the plane. Strain is positive under tension, against a lattice that in an alloy is interpolated linearly between calculated ones.", "barriers_from_the_first_layer_into_the_second_eV": {"r²SCAN": {"electrons": -0.106, "holes": -0.746}, "HSE06": {"electrons": -0.128, "holes": -1.02}, "dielectric-dependent hybrid": {"electrons": -0.2, "holes": -1.024}, "that hybrid with spin–orbit coupling": {"electrons": -0.223, "holes": -1.03}}, "calculated_alignment": "straddling (type I)", "layers": [{"material": "CaTiO₃", "is_an_ordered_model_of_an_alloy": false, "strains_along_the_cell_vectors_in_the_plane_percent": [2.65, 2.65], "principal_strains_in_the_plane_percent": [2.65, 2.65], "strain_along_the_growth_percent": -1.64, "mean_bonds_A": {"Ti–O": 1.978}, "mean_B_O_B_angles_degrees": {"in the plane": 156.7, "across the plane": 152.9}, "electronic_permittivity_r2scan": 5.69, "share_of_exact_exchange": 0.176, "orbitals_of_the_edges_r2scan": {"valence": {"O 2p": 0.993}, "conduction": {"O 2p": 0.022, "Ti 3d": 0.978}}, "gap_eV": {"r²SCAN": 2.668, "HSE06": 3.773, "dielectric-dependent hybrid": 3.819, "that hybrid with spin–orbit coupling": 3.813}, "structure_before_relaxing_A": {"symbols": ["O", "O", "O", "O", "O", "O", "O", "O", "O", "O", "O", "O", "Ti", "Ti", "Ti", "Ti", "Ca", "Ca", "Ca", "Ca"], "cell": [[5.544, 0.0, 0.0], [0.0, 5.544, 0.0], [0.0, 0.0, 7.519176]], "positions": [[1.2474, 1.5246, -0.187984], [4.0194, 1.2474, 0.187984], [1.5246, 4.2966, -0.187984], [4.2966, 4.0194, 0.187984], [0.277194, 0.0, 1.879794], [2.494806, 2.772, 1.879794], [1.2474, 1.5246, 3.947571], [4.0194, 1.2474, 3.571604], [1.5246, 4.2966, 3.947571], [4.2966, 4.0194, 3.571604], [-0.277194, 0.0, 5.639382], [3.049194, 2.772, 5.639382], [0.0, 0.0, 0.0], [2.772, 2.772, 0.0], [0.0, 0.0, 3.759588], [2.772, 2.772, 3.759588], [2.772, 0.0, 1.879794], [0.0, 2.772, 1.879794], [2.772, 0.0, 5.639382], [0.0, 2.772, 5.639382]]}, "structure_after_relaxing_A": {"symbols": ["O", "O", "O", "O", "O", "O", "O", "O", "O", "O", "O", "O", "Ti", "Ti", "Ti", "Ti", "Ca", "Ca", "Ca", "Ca"], "cell": [[5.544, 0.0, 0.0], [0.0, 5.544, 0.0], [0.0, 0.0, 7.512773]], "positions": [[1.203192, 1.571807, 7.20297], [3.975192, 1.200193, 0.309804], [1.568808, 4.343807, 7.20297], [4.340808, 3.972193, 0.309804], [0.439865, 0.105502, 1.878193], [2.332135, 2.877502, 1.878193], [1.203192, 1.571807, 4.06619], [3.975192, 1.200193, 3.446583], [1.568808, 4.343807, 4.06619], [4.340808, 3.972193, 3.446583], [5.104135, -0.105502, 5.63458], [3.211865, 2.666498, 5.63458], [0.0, 0.0, 0.0], [2.772, 2.772, 0.0], [0.0, 0.0, 3.756387], [2.772, 2.772, 3.756387], [2.814191, -0.21248, 1.878193], [-0.042191, 2.55952, 1.878193], [2.729809, 0.21248, 5.63458], [0.042191, 2.98448, 5.63458]]}}, {"material": "Sr₀.₅Pb₀.₅TiO₃", "is_an_ordered_model_of_an_alloy": true, "strains_along_the_cell_vectors_in_the_plane_percent": [0.0, 0.0], "principal_strains_in_the_plane_percent": [0.0, 0.0], "strain_along_the_growth_percent": 0.0, "mean_bonds_A": {"Ti–O": 1.962}, "mean_B_O_B_angles_degrees": {"in the plane": 175.0, "across the plane": 173.2}, "electronic_permittivity_r2scan": 6.53, "share_of_exact_exchange": 0.153, "orbitals_of_the_edges_r2scan": {"valence": {"O 2p": 0.737, "Pb 6s": 0.262}, "conduction": {"Ti 3d": 0.999}}, "gap_eV": {"r²SCAN": 1.815, "HSE06": 2.624, "dielectric-dependent hybrid": 2.596, "that hybrid with spin–orbit coupling": 2.56}, "structure_before_relaxing_A": {"symbols": ["O", "O", "O", "O", "O", "O", "O", "O", "O", "O", "O", "O", "Ti", "Ti", "Ti", "Ti", "Sr", "Pb", "Sr", "Pb"], "cell": [[5.544, 0.0, 0.0], [0.0, 5.544, 0.0], [0.0, 0.0, 7.84]], "positions": [[1.2474, 1.5246, -0.19601], [4.0194, 1.2474, 0.19601], [1.5246, 4.2966, -0.19601], [4.2966, 4.0194, 0.19601], [0.277186, 0.0, 1.96], [2.494814, 2.772, 1.96], [1.2474, 1.5246, 4.11601], [4.0194, 1.2474, 3.72399], [1.5246, 4.2966, 4.11601], [4.2966, 4.0194, 3.72399], [-0.277186, 0.0, 5.88], [3.049186, 2.772, 5.88], [0.0, 0.0, 0.0], [2.772, 2.772, 0.0], [0.0, 0.0, 3.92], [2.772, 2.772, 3.92], [2.772, 0.0, 1.96], [0.0, 2.772, 1.96], [2.772, 0.0, 5.88], [0.0, 2.772, 5.88]]}, "structure_after_relaxing_A": {"symbols": ["O", "O", "O", "O", "O", "O", "O", "O", "O", "O", "O", "O", "Ti", "Ti", "Ti", "Ti", "Sr", "Pb", "Sr", "Pb"], "cell": [[5.544, 0.0, 0.0], [0.0, 5.544, 0.0], [0.0, 0.0, 7.840378]], "positions": [[1.400156, 1.372017, 7.755066], [4.14113, 1.369316, 0.080047], [1.40287, 4.174684, 7.760331], [4.143844, 4.171983, 0.085312], [0.116346, 0.003936, 1.960094], [2.656643, 2.768425, 1.960094], [1.400156, 1.372017, 4.005501], [4.14113, 1.369316, 3.840142], [1.40287, 4.174684, 4.000236], [4.143844, 4.171983, 3.834877], [5.427654, -0.003936, 5.880283], [2.887357, 2.775575, 5.880283], [-0.0, -0.0, -0.0], [2.772, 2.772, -0.0], [-0.0, -0.0, 3.920189], [2.772, 2.772, 3.920189], [2.771118, -7.6e-05, 1.960094], [-0.005456, 2.771498, 1.960094], [2.772882, 7.6e-05, 5.880283], [0.005456, 2.772502, 5.880283]]}}], "superlattice": {"thicknesses_A": {"CaTiO₃": 20.7, "Sr₀.₅Pb₀.₅TiO₃": 25.5}, "atoms_held": [1, 3, 6, 8, 11, 14, 17, 20, 23, 26, 29, 31, 34, 36, 39, 42, 45, 48, 51, 53, 56, 59, 63, 66, 70, 73, 76, 79, 82, 85, 89, 92, 95, 98, 102, 105, 108, 111, 115, 118], "structure_before_relaxing_A": {"symbols": ["O", "O", "O", "O", "O", "O", "O", "O", "O", "O", "O", "O", "O", "O", "O", "O", "O", "O", "O", "O", "O", "O", "O", "O", "O", "O", "O", "O", "O", "O", "O", "O", "O", "Ti", "Ti", "Ti", "Ti", "Ti", "Ti", "Ti", "Ti", "Ti", "Ti", "Ti", "Ca", "Ca", "Ca", "Ca", "Ca", "Ca", "Ca", "Ca", "Ca", "Ca", "Ca", "O", "O", "O", "O", "O", "O", "O", "O", "O", "O", "O", "O", "O", "O", "O", "O", "O", "O", "O", "O", "O", "O", "O", "O", "O", "O", "O", "O", "O", "O", "O", "O", "O", "O", "O", "O", "O", "O", "O", "Ti", "Ti", "Ti", "Ti", "Ti", "Ti", "Ti", "Ti", "Ti", "Ti", "Ti", "Ti", "Ti", "Sr", "Sr", "Sr", "Pb", "Pb", "Pb", "Sr", "Sr", "Sr", "Sr", "Pb", "Pb", "Pb"], "cell": [[5.544, 0.0, 0.0], [0.0, 5.544, 0.0], [0.0, 0.0, 46.141354]], "positions": [[1.203192, 1.571807, 45.831551], [1.203192, 1.571807, 7.20297], [1.203192, 1.571807, 14.715743], [3.975192, 1.200193, 7.822577], [3.975192, 1.200193, 15.33535], [1.568808, 4.343807, 45.831551], [1.568808, 4.343807, 7.20297], [1.568808, 4.343807, 14.715743], [4.340808, 3.972193, 7.822577], [4.340808, 3.972193, 15.33535], [0.439865, 0.105502, 1.878193], [0.439865, 0.105502, 9.390966], [0.439865, 0.105502, 16.903739], [2.332135, 2.877502, 1.878193], [2.332135, 2.877502, 9.390966], [2.332135, 2.877502, 16.903739], [1.203192, 1.571807, 4.06619], [1.203192, 1.571807, 11.578963], [1.203192, 1.571807, 19.091736], [3.975192, 1.200193, 3.446583], [3.975192, 1.200193, 10.959356], [3.975192, 1.200193, 18.472129], [1.568808, 4.343807, 4.06619], [1.568808, 4.343807, 11.578963], [1.568808, 4.343807, 19.091736], [4.340808, 3.972193, 3.446583], [4.340808, 3.972193, 10.959356], [4.340808, 3.972193, 18.472129], [5.104135, 5.438498, 5.63458], [5.104135, 5.438498, 13.147353], [3.211865, 2.666498, 5.63458], [3.211865, 2.666498, 13.147353], [3.211865, 2.666498, 20.660126], [-0.0, -0.0, -0.0], [-0.0, -0.0, 7.512773], [-0.0, -0.0, 15.025546], [2.772, 2.772, 7.512773], [2.772, 2.772, 15.025546], [-0.0, -0.0, 3.756387], [-0.0, -0.0, 11.26916], [-0.0, -0.0, 18.781933], [2.772, 2.772, 3.756387], [2.772, 2.772, 11.26916], [2.772, 2.772, 18.781933], [2.814191, 5.33152, 1.878193], [2.814191, 5.33152, 9.390966], [2.814191, 5.33152, 16.903739], [5.501809, 2.55952, 1.878193], [5.501809, 2.55952, 9.390966], [5.501809, 2.55952, 16.903739], [2.729809, 0.21248, 5.63458], [2.729809, 0.21248, 13.147353], [0.042191, 2.98448, 5.63458], [0.042191, 2.98448, 13.147353], [0.042191, 2.98448, 20.660126], [1.400156, 1.372017, 22.534908], [1.400156, 1.372017, 30.375286], [1.400156, 1.372017, 38.215664], [4.14113, 1.369316, 22.700267], [4.14113, 1.369316, 30.540645], [4.14113, 1.369316, 38.381023], [4.14113, 1.369316, 0.080047], [1.40287, 4.174684, 22.540173], [1.40287, 4.174684, 30.380551], [1.40287, 4.174684, 38.220929], [4.143844, 4.171983, 22.705532], [4.143844, 4.171983, 30.54591], [4.143844, 4.171983, 38.386288], [4.143844, 4.171983, 0.085312], [0.116346, 0.003936, 24.580314], [0.116346, 0.003936, 32.420692], [0.116346, 0.003936, 40.26107], [2.656643, 2.768425, 24.580314], [2.656643, 2.768425, 32.420692], [2.656643, 2.768425, 40.26107], [1.400156, 1.372017, 26.625721], [1.400156, 1.372017, 34.466099], [1.400156, 1.372017, 42.306477], [4.14113, 1.369316, 26.460362], [4.14113, 1.369316, 34.30074], [4.14113, 1.369316, 42.141118], [1.40287, 4.174684, 26.620456], [1.40287, 4.174684, 34.460834], [1.40287, 4.174684, 42.301212], [4.143844, 4.171983, 26.455097], [4.143844, 4.171983, 34.295475], [4.143844, 4.171983, 42.135853], [5.427654, 5.540064, 20.660125], [5.427654, 5.540064, 28.500503], [5.427654, 5.540064, 36.340881], [5.427654, 5.540064, 44.181259], [2.887357, 2.775575, 28.500503], [2.887357, 2.775575, 36.340881], [2.887357, 2.775575, 44.181259], [-0.0, -0.0, 22.62022], [-0.0, -0.0, 30.460598], [-0.0, -0.0, 38.300976], [2.772, 2.772, 22.62022], [2.772, 2.772, 30.460598], [2.772, 2.772, 38.300976], [2.772, 2.772, 0.0], [-0.0, -0.0, 26.540409], [-0.0, -0.0, 34.380787], [-0.0, -0.0, 42.221165], [2.772, 2.772, 26.540409], [2.772, 2.772, 34.380787], [2.772, 2.772, 42.221165], [2.771118, 5.543924, 24.580314], [2.771118, 5.543924, 32.420692], [2.771118, 5.543924, 40.26107], [5.538544, 2.771498, 24.580314], [5.538544, 2.771498, 32.420692], [5.538544, 2.771498, 40.26107], [2.772882, 7.6e-05, 20.660125], [2.772882, 7.6e-05, 28.500503], [2.772882, 7.6e-05, 36.340881], [2.772882, 7.6e-05, 44.181259], [0.005456, 2.772502, 28.500503], [0.005456, 2.772502, 36.340881], [0.005456, 2.772502, 44.181259]]}, "structure_after_relaxing_A": {"symbols": ["O", "O", "O", "O", "O", "O", "O", "O", "O", "O", "O", "O", "O", "O", "O", "O", "O", "O", "O", "O", "O", "O", "O", "O", "O", "O", "O", "O", "O", "O", "O", "O", "O", "Ti", "Ti", "Ti", "Ti", "Ti", "Ti", "Ti", "Ti", "Ti", "Ti", "Ti", "Ca", "Ca", "Ca", "Ca", "Ca", "Ca", "Ca", "Ca", "Ca", "Ca", "Ca", "O", "O", "O", "O", "O", "O", "O", "O", "O", "O", "O", "O", "O", "O", "O", "O", "O", "O", "O", "O", "O", "O", "O", "O", "O", "O", "O", "O", "O", "O", "O", "O", "O", "O", "O", "O", "O", "O", "O", "Ti", "Ti", "Ti", "Ti", "Ti", "Ti", "Ti", "Ti", "Ti", "Ti", "Ti", "Ti", "Ti", "Sr", "Sr", "Sr", "Pb", "Pb", "Pb", "Sr", "Sr", "Sr", "Sr", "Pb", "Pb", "Pb"], "cell": [[5.544, 0.0, 0.0], [0.0, 5.544, 0.0], [0.0, 0.0, 46.141354]], "positions": [[1.253668, 1.542589, 45.964948], [1.203192, 1.571807, 7.20297], [1.160972, 1.552731, 14.698444], [3.975192, 1.200193, 7.822577], [3.96453, 1.145171, 15.32647], [1.538202, 4.33436, 45.970331], [1.568808, 4.343807, 7.20297], [1.606319, 4.32849, 14.725975], [4.340808, 3.972193, 7.822577], [4.340096, 3.919146, 15.346593], [0.398792, 0.091786, 1.885852], [0.439865, 0.105502, 9.390966], [0.424253, 0.141347, 16.907776], [2.368973, 2.857503, 1.888708], [2.332135, 2.877502, 9.390966], [2.339329, 2.836717, 16.901415], [1.141656, 1.563754, 4.067655], [1.203192, 1.571807, 11.578963], [1.167931, 1.62711, 19.099147], [3.953539, 1.128946, 3.457965], [3.975192, 1.200193, 10.959356], [3.933205, 1.224033, 18.523764], [1.630833, 4.337953, 4.066916], [1.568808, 4.343807, 11.578963], [1.525986, 4.342074, 18.978966], [4.364759, 3.899441, 3.453237], [4.340808, 3.972193, 10.959356], [4.328633, 4.021305, 18.502124], [5.098785, 5.408637, 5.637181], [5.104135, 5.438498, 13.147353], [3.216647, 2.638699, 5.637498], [3.211865, 2.666498, 13.147353], [3.119554, 2.784125, 20.691899], [0.046759, -0.145841, 0.014834], [0.0, 0.0, 7.512773], [-0.020361, 0.114734, 15.014897], [2.772, 2.772, 7.512773], [2.796674, 2.873605, 15.020443], [-0.032677, 0.118559, 3.772683], [0.0, 0.0, 11.26916], [0.008628, -0.111744, 18.765967], [2.808495, 2.8918, 3.769838], [2.772, 2.772, 11.26916], [2.707779, 2.659232, 18.782379], [2.786361, 5.347115, 1.846749], [2.814191, 5.33152, 9.390966], [2.792724, 5.325284, 16.920853], [5.535121, 2.562601, 1.840147], [5.501809, 2.55952, 9.390966], [5.499539, 2.565206, 16.959648], [2.725061, 0.249207, 5.633244], [2.729809, 0.21248, 13.147353], [0.04808, 3.020296, 5.632633], [0.042191, 2.98448, 13.147353], [-0.011769, 2.931183, 20.762004], [1.30161, 1.433087, 22.395382], [1.400156, 1.372017, 30.375286], [1.358645, 1.44617, 38.206936], [4.072703, 1.2807, 22.740052], [4.14113, 1.369316, 30.540645], [4.109964, 1.379885, 38.38804], [4.000438, 1.272486, 0.243449], [1.431345, 4.168863, 22.451522], [1.40287, 4.174684, 30.380551], [1.433169, 4.247136, 38.215988], [4.195251, 4.083553, 22.788585], [4.143844, 4.171983, 30.54591], [4.15814, 4.190251, 38.383658], [4.29612, 4.054721, 0.256268], [0.184243, -0.068041, 24.575822], [0.116346, 0.003936, 32.420692], [0.132804, 0.091114, 40.263321], [2.608274, 2.732473, 24.577123], [2.656643, 2.768425, 32.420692], [2.630022, 2.792604, 40.259861], [1.437323, 1.301463, 26.650786], [1.400156, 1.372017, 34.466099], [1.401445, 1.41207, 42.336465], [4.1558, 1.337149, 26.457055], [4.14113, 1.369316, 34.30074], [4.149055, 1.426348, 42.100467], [1.382253, 4.108298, 26.640693], [1.40287, 4.174684, 34.460834], [1.395641, 4.21713, 42.319456], [4.130597, 4.145058, 26.417864], [4.143844, 4.171983, 34.295475], [4.108822, 4.239188, 42.11892], [5.281834, 5.425659, 20.703064], [5.418143, 5.472166, 28.498528], [5.427654, 5.540064, 36.340881], [5.347528, 5.628383, 44.184829], [2.904472, 2.774534, 28.502221], [2.887357, 2.775575, 36.340881], [2.950156, 2.776501, 44.187123], [-0.02396, 0.12394, 22.603986], [0.0, 0.0, 30.460598], [0.003815, -0.088645, 38.296118], [2.776151, 2.861914, 22.609135], [2.772, 2.772, 30.460598], [2.77494, 2.708703, 38.307015], [2.758018, 2.652126, 0.015761], [0.010764, 0.110343, 26.537992], [0.0, 0.0, 34.380787], [-0.00567, -0.117801, 42.226416], [2.765002, 2.84169, 26.532618], [2.772, 2.772, 34.380787], [2.788659, 2.70046, 42.227819], [2.774519, 5.603838, 24.601549], [2.771118, 5.543924, 32.420692], [2.769766, 5.478872, 40.253647], [5.536027, 2.953902, 24.588733], [5.538544, 2.771498, 32.420692], [5.563347, 2.592785, 40.251753], [2.763541, 0.067841, 20.720216], [2.779353, 0.034416, 28.511311], [2.772882, 7.6e-05, 36.340881], [2.78717, -0.045378, 44.147509], [-0.003936, 2.881178, 28.509008], [0.005456, 2.772502, 36.340881], [0.020624, 2.605354, 44.151267]]}}, "run_times": ["r²SCAN relaxation of a strained layer in the DFT code, 4 runs (20 atoms): 43 to 101 s each on 16 vCPUs (Intel Xeon).", "r²SCAN bands and permittivity of a strained layer in the DFT code, 2 runs (20 atoms): 84 to 122 s each on 16 vCPUs (Intel Xeon).", "r²SCAN, HSE06, dielectric-dependent hybrid and spin–orbit levels of a strained layer in the DFT code, 2 runs (20 atoms): 83 to 123 s each on 16 vCPUs (AMD EPYC).", "r²SCAN relaxation of the superlattice (120 atoms): 462 s on 16 vCPUs (Intel Xeon)."]}